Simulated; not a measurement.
{"formula": "InGa3As4", "space_group": "P-43m", "property": "self-trapping of a carrier as a small polaron", "of": {"carrier": "hole"}, "method": {"name": "r²SCAN+rVV10 supercell at one k-point, searched from several distortions in PBEsol, with the carrier's self-interaction avoided by taking its energy from an orbital of the distorted, neutral cell and its forces from a run with a twentieth of it", "program": "VASP 6.6.1, with our DFT code for the permittivities", "known_error": "In 34 cases in oxides and halides, of which only three were free holes, it agreed with measurement on whether a carrier traps itself."}, "notes": ["A starting distortion around a single atom was calculated for As and Ga, and for no other element."], "caution": "The crystal's structure or ground state is in some doubt; see the notes after the results.", "structure": {"cell": {"a": 5.757}, "sites": [["In", "1a", 0, 0, 0], ["Ga", "3c", 0, 0.5, 0.5], ["As", "4e", 0.2596, 0.2596, 0.2596]], "relaxed_in": "r²SCAN+rVV10", "starting_structure": "an ordered model of a disordered alloy, made by putting other elements into a structure from the Materials Project or the Crystallography Open Database and relaxing it with the learned potential PET-OMat"}, "values": {"trapping_energy_eV": 0.0}, "ground_state": {"method": "r²SCAN+rVV10", "program": "our DFT code", "energy_above_hull_meV_per_atom": 20, "magnetic_order": "none"}, "notes_on_the_results": {"notes": ["The supercell has 48 atoms, and its images lie 10.0 Å apart. In that cell, at one mean-value k-point, away from Γ, VASP relaxed two starting distortions with PBEsol, in which none bound the hole, and then the likeliest of them with r²SCAN+rVV10. In r²SCAN+rVV10, at that k-point, the undistorted cell's highest filled orbital is 69% on As, 20% on Ga and 11% on In, counting only what lies within spheres about the atoms.", "No self-trapped hole was found. From the likeliest starting structure it spread too far to count as localised in both functionals, even when the forces that it exerts on the atoms were artificially increased. So the trapping energy is given as 0. A large polaron, wider than the cell, isn't ruled out.", "The remaining notes are on the crystal's structure and ground state.", "At its size, the gap in r²SCAN+rVV10 is typically 20 to 40% too narrow, by our tests, and can be under half the real one."]}, "run_times": {"this_property": ["Our DFT code, r²SCAN single point, 2 runs (8 atoms): 5 s (54 k-points) and 7 s (256 k-points) on 4 vCPUs (AMD EPYC).", "Our DFT code, r²SCAN single point with band energies, 2 runs (8 atoms, 128 k-points): 5 s (bands at 2 k-points) and 11 s (bands at 48 k-points) on 4 vCPUs (AMD EPYC).", "Our DFT code, r²SCAN DFPT Γ-point phonons, permittivity and Born charges with their ground state (8 atoms, 256 k-points, 256-point k-mesh for the density and further k-points of its own for the field's response): 33 s on 16 vCPUs (AMD EPYC)."]}}